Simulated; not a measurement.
{"formula": "CuSc5S4", "space_group": "C2/m", "property": "Bader charges", "method": {"name": "r²SCAN, with Bader's analysis of the density", "program": "our DFT code", "known_error": "In our tests on over 100 crystals, our DFT code's and VASP's mean charges of an element differed by 0.01 e in the median, and by about 0.3 e at most, in perchlorates, where our DFT code's match a calculation with all the electrons."}, "notes": ["Sites are numbered by element in the order of the structure's list, and are given only where an element's atoms differ by 0.05 e or more.", "A Bader charge is not an oxidation state: in a salt it's usually smaller, and in an alloy it also counts how the atoms share the space.", "Our own script averages the atoms' charges, and gives any maximum of the density on a bond between two like atoms of a non-metal or metalloid to those atoms.", "Electrons between the atoms, as in an electride, count as an atom's unless the density has a maximum there."], "structure": {"cell": {"a": 12.403, "b": 3.642, "c": 9.163, "beta": 120.2}, "sites": [["Cu", "2a", 0, 0, 0], ["Sc", "2c", 0, 0, 0.5], ["Sc", "4i", 0.1961, 0, 0.2944], ["Sc", "4i", 0.4, 0, 0.1016], ["S", "4i", 0.1987, 0, 0.7983], ["S", "4i", 0.3971, 0, 0.5934]], "relaxed_in": "r²SCAN", "starting_structure": "a calculated one from the Alexandria database"}, "values": {"mean_charges_e": {"Cu": -1.79, "Sc": 1.62, "S": -1.57}, "charges_of_unlike_sites_e": {"Sc1": 1.68, "Sc2": 1.62, "Sc3": 1.58}, "mean_basin_volumes_Å3": {"Cu": 25.6, "Sc": 10.9, "S": 24.7}}, "ground_state": {"method": "r²SCAN", "program": "our DFT code", "energy_above_hull_meV_per_atom": 37, "magnetic_order": "none"}, "run_times": {"this_property": ["Our DFT code, r²SCAN single point with Bader charges (10 atoms, 525 k-points): 13 s on 16 vCPUs (AMD EPYC)."]}}